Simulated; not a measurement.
{"material": "amorphous Si₉₂Ca₈ oxynitride with 64% N", "family": "silicate glasses and oxynitrides", "design": {"base": "Si", "second": "Ca", "second_percent": 8, "third": null, "third_percent": 0, "fourth": null, "fourth_percent": 0, "nitrogen": 64}, "nominal_atomic_percent": {"Ca": 3.26, "N": 37.93, "O": 21.33, "Si": 37.48}, "method": "One cell of this glass, which learned potentials quenched from the melt and DFT then relaxed. One cell's values scatter about the glass's. Springs kept the hot anions from pairing. So fast a quench leaves more disorder than a real glass has, and the composition may really crystallise or unmix. VASP then calculated the cells in r²SCAN+rVV10 at one k-point, without spin. A cell counts as relaxed if no force is over 0.15 eV/Å. A learned potential proposes how the ions follow a strain or a field, and directions in which it slides are pinned. That can leave one cell's modulus a fifth too high. The moduli are Voigt's averages, an upper bound. Neighbours are counted within 1.32 times the cation's usual distance to its three nearest anions, and their means are over the cations. The mean bond length averages each kind of bond's median. The formation energy is from the elements' crystals and molecules, whose runs had their own cutoff and k-meshes, with no correction. The electrons' responses are plain r²SCAN's. The spectrum is of independent electrons on a finer mesh, with the empty bands raised by HSE06's shift. Tauc's line is fitted where α is 30,000 to 200,000 per cm, and no gap is given where it ends well below the cells' lowest transitions. The index is at 633 nm, from ε∞ in a finite field, with that spectrum's dispersion.", "check_against_measurements": {"summary": "Against measurements on dense films and bulk glasses of oxides and oxynitrides, this method's mean error, and its root-mean-square error in a change, were: density 1% low and 5% (45 cases); Young's modulus 18% low and 21% (29 cases); index 1% high and 3% (34 cases); dielectric constant κ 3% low and 37% (76 cases); Tauc gap 13% low and 23% (31 cases, and 1 with no value). Over amorphous materials of all sorts, they were 1% high and 2% for 50 bond lengths, and 1% high and 13% for 53 coordination numbers. No formation energy or thermal conductivity was compared.", "properties": {"density": {"bar": "met", "least_change_taken_as_resolved": "12%"}, "Young's modulus": {"bar": "missed, with an error in a change of 21% (23% among films), against a bar of 11% and 64% for predicting no change", "least_change_taken_as_resolved": "26%"}, "refractive index": {"bar": "missed, with an error in a change of 4.1% among films, against a bar of 3.5% and 19% for predicting no change", "least_change_taken_as_resolved": "7%"}, "dielectric constant κ": {"bar": "missed, with an error in a change of 37% (45% among films), against a bar of 15% and 90% for predicting no change", "least_change_taken_as_resolved": "45%"}, "Tauc gap": {"bar": "missed, with an error in a change of 23%, against a bar of 9% and 39% for predicting no change", "least_change_taken_as_resolved": "26%"}, "mean bond length": {"bar": "missed, with an error in a change of 2.7% among films, against a bar of 2% and 22% for predicting no change", "least_change_taken_as_resolved": "4%"}, "mean coordination number": {"bar": "missed, with an error in a change of 13% (15% among films), against a bar of 10% and 69% for predicting no change", "least_change_taken_as_resolved": "17%"}}}, "atoms_in_the_cell": {"Ca": 4, "N": 38, "O": 21, "Si": 37}, "density_g_per_cm3": 3.027, "youngs_modulus_gpa": 184.892, "mean_coordination": 4.39, "mean_bond_length_angstrom": 1.85, "formation_energy_ev_per_atom": -1.7, "bulk_modulus_gpa": 127.313, "shear_modulus_gpa": 73.489, "failures": [], "structure_from_the_learned_potential": {"cubic_cell_side_angstrom": 10.43, "positions_angstrom": {"Ca": [[7.945, 1.892, 6.295], [8.207, 8.841, 8.011], [10.195, 10.292, 10.36], [4.909, 7.29, 1.55]], "N": [[4.495, 0.145, 7.932], [7.457, 6.169, 0.403], [5.507, 8.434, 6.323], [7.598, 3.367, 0.35], [7.876, 7.609, 5.138], [4.463, 10.054, 1.913], [2.613, 10.226, 3.889], [3.583, 5.313, 2.073], [4.157, 4.561, 4.786], [9.869, 4.75, 10.065], [9.319, 1.534, 1.726], [2.026, 10.206, 6.805], [0.247, 7.825, 4.147], [8.853, 4.73, 2.467], [1.485, 6.175, 6.533], [8.634, 2.85, 8.269], [7.743, 4.619, 5.146], [0.809, 9.359, 1.846], [2.57, 0.331, 9.882], [6.632, 1.226, 2.102], [6.066, 6.057, 6.194], [1.884, 5.942, 9.49], [3.332, 8.199, 0.156], [3.47, 4.205, 7.586], [6.339, 3.736, 3.412], [0.643, 3.773, 7.378], [0.593, 6.397, 1.771], [0.881, 3.974, 1.811], [1.814, 1.474, 1.49], [2.671, 2.25, 5.677], [8.916, 10.171, 4.412], [5.564, 3.055, 6.093], [6.438, 4.636, 8.435], [7.328, 0.574, 10.163], [4.526, 0.287, 5.255], [3.65, 6.989, 7.969], [5.77, 2.351, 8.765], [0.402, 5.145, 4.547]], "O": [[1.356, 8.463, 8.601], [10.015, 8.582, 6.456], [6.196, 7.262, 8.715], [8.669, 2.428, 4.136], [2.772, 6.844, 4.144], [8.91, 8.392, 10.012], [5.344, 6.586, 3.764], [5.141, 10.239, 10.161], [10.016, 10.356, 8.155], [4.937, 3.035, 1.161], [5.631, 8.943, 3.796], [4.338, 2.114, 3.554], [8.919, 7.893, 2.156], [0.527, 2.326, 9.811], [2.885, 3.453, 10.364], [4.864, 5.447, 10.341], [9.212, 5.847, 6.861], [2.417, 1.975, 8.288], [6.722, 8.715, 1.166], [0.505, 1.402, 3.482], [6.781, 0.145, 7.372]], "Si": [[7.984, 3.887, 3.657], [2.568, 7.547, 9.298], [2.122, 1.987, 10.277], [6.085, 7.711, 4.836], [0.468, 2.365, 1.951], [7.801, 1.751, 0.9], [4.124, 2.888, 5.002], [2.583, 5.675, 7.815], [6.266, 5.849, 9.593], [0.635, 9.392, 7.438], [0.088, 5.078, 2.837], [3.616, 9.789, 0.415], [5.942, 0.68, 8.907], [5.933, 4.512, 5.091], [2.779, 0.512, 5.438], [2.228, 3.081, 7.118], [0.138, 7.94, 2.402], [5.567, 2.525, 2.548], [2.894, 0.386, 8.2], [7.857, 6.071, 5.944], [3.86, 5.711, 3.63], [5.318, 10.073, 6.583], [10.076, 3.421, 8.87], [6.141, 10.288, 1.109], [5.159, 3.605, 7.712], [9.254, 1.028, 3.463], [1.332, 6.656, 4.852], [8.484, 4.774, 0.754], [9.33, 8.623, 4.909], [3.998, 4.32, 0.83], [0.165, 5.095, 6.323], [8.064, 7.807, 0.785], [5.218, 7.129, 7.348], [4.367, 10.018, 3.637], [1.551, 0.181, 2.618], [0.891, 5.35, 0.399], [7.232, 3.235, 9.09]]}}, "structure_relaxed_by_dft": {"cubic_cell_side_angstrom": 10.429, "positions_angstrom": {"Ca": [[8.065, 1.792, 6.312], [8.2, 8.81, 8.008], [10.201, 10.293, 10.328], [4.91, 7.28, 1.553]], "N": [[4.489, 0.155, 7.92], [7.47, 6.173, 0.387], [5.485, 8.432, 6.31], [7.598, 3.363, 0.348], [7.876, 7.611, 5.133], [4.472, 10.048, 1.907], [2.618, 10.212, 3.873], [3.581, 5.337, 2.07], [4.169, 4.544, 4.773], [9.879, 4.747, 10.073], [9.321, 1.534, 1.737], [2.026, 10.194, 6.795], [0.248, 7.85, 4.147], [8.848, 4.736, 2.462], [1.468, 6.176, 6.549], [8.629, 2.832, 8.28], [7.748, 4.616, 5.152], [0.792, 9.369, 1.828], [2.582, 0.334, 9.881], [6.628, 1.23, 2.098], [6.067, 6.053, 6.195], [1.89, 5.946, 9.501], [3.35, 8.194, 0.156], [3.458, 4.196, 7.585], [6.345, 3.728, 3.41], [0.626, 3.766, 7.382], [0.606, 6.398, 1.788], [0.876, 3.977, 1.824], [1.828, 1.473, 1.482], [2.66, 2.243, 5.675], [8.912, 10.21, 4.477], [5.556, 3.031, 6.098], [6.427, 4.637, 8.433], [7.332, 0.568, 10.16], [4.526, 0.298, 5.244], [3.644, 6.991, 7.968], [5.764, 2.347, 8.768], [0.372, 5.17, 4.558]], "O": [[1.35, 8.488, 8.627], [10.011, 8.566, 6.463], [6.194, 7.277, 8.706], [8.692, 2.441, 4.148], [2.759, 6.834, 4.162], [8.922, 8.397, 10.005], [5.326, 6.609, 3.771], [5.152, 10.234, 10.149], [10.001, 10.373, 8.118], [4.928, 3.046, 1.155], [5.667, 8.975, 3.795], [4.328, 2.113, 3.535], [8.924, 7.901, 2.154], [0.518, 2.324, 9.837], [2.868, 3.472, 10.364], [4.866, 5.465, 10.339], [9.189, 5.858, 6.887], [2.389, 1.97, 8.29], [6.724, 8.706, 1.149], [0.517, 1.394, 3.478], [6.779, 0.123, 7.376]], "Si": [[7.986, 3.896, 3.658], [2.571, 7.548, 9.304], [2.13, 1.987, 10.263], [6.089, 7.726, 4.826], [0.48, 2.359, 1.938], [7.805, 1.75, 0.9], [4.122, 2.87, 5.0], [2.575, 5.671, 7.827], [6.268, 5.856, 9.584], [0.636, 9.388, 7.43], [0.08, 5.083, 2.846], [3.628, 9.785, 0.406], [5.941, 0.676, 8.897], [5.942, 4.49, 5.102], [2.775, 0.506, 5.423], [2.217, 3.08, 7.112], [0.149, 7.944, 2.4], [5.566, 2.529, 2.54], [2.885, 0.379, 8.198], [7.848, 6.071, 5.942], [3.856, 5.709, 3.64], [5.309, 10.072, 6.576], [10.065, 3.422, 8.885], [6.154, 10.288, 1.099], [5.155, 3.596, 7.709], [9.26, 1.037, 3.471], [1.316, 6.669, 4.869], [8.487, 4.769, 0.75], [9.325, 8.631, 4.913], [3.994, 4.335, 0.829], [0.144, 5.103, 6.343], [8.068, 7.802, 0.778], [5.209, 7.128, 7.336], [4.372, 10.018, 3.631], [1.555, 0.178, 2.609], [0.906, 5.341, 0.417], [7.221, 3.232, 9.087]]}}, "run_times": ["melt and quench on the learned potential PET-MAD-S 1.6 (with VASP's single points, to correct its pressure), 6 runs (98 to 101 atoms): 5,534 to 6,002 s each on 4 vCPUs (AMD EPYC).", "r²SCAN+rVV10 relaxation in VASP, 6 runs (98 to 101 atoms): 183 to 609 s each on 16 vCPUs (AMD EPYC, Intel Xeon).", "r²SCAN response to a field in VASP, 4 runs (98 to 101 atoms): 555 to 1,166 s each on 16 vCPUs (AMD EPYC, Intel Xeon).", "r²SCAN+rVV10 force constants in VASP, 4 runs (98 to 101 atoms): 248 to 590 s each on 16 vCPUs (AMD EPYC, Intel Xeon).", "r²SCAN+rVV10 elastic constants in VASP, 6 runs (98 to 101 atoms): 522 to 1,004 s each on 16 vCPUs (AMD EPYC, Intel Xeon).", "HSE06 levels in VASP, 4 runs (98 to 101 atoms): 78 to 124 s each on 16 vCPUs (AMD EPYC, Intel Xeon).", "r²SCAN optical spectrum in VASP, 4 runs (98 to 101 atoms): 450 to 611 s each on 16 vCPUs (AMD EPYC, Intel Xeon)."]}